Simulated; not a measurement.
{"formula": "AgS2O7", "space_group": "P-1", "property": "Raman spectrum", "method": {"name": "harmonic modes at Γ, from force constants by displacements in r²SCAN", "program": "The DFT code, with our own scripts for the modes and their symmetries", "known_error": "In our tests on 11 magnets with a gap, ten of them with a U, half of 62 measured Raman lines were met within 1.2%, and nine in ten within 3.8%."}, "notes": ["Only a few kinds of bond are examined in naming a mode's motion, so it may also stretch others.", "Scattering by magnons is left out.", "The remaining notes are on the crystal's structure and ground state.", "r²SCAN can choose the wrong magnetic order, or give one to a crystal that really has none."], "caution": "The crystal's structure or ground state is in some doubt; see the notes after the results.", "values": {"lines_allowed_by_symmetry": 27, "strongest_line_cm-1": null, "strongest_line_percent_of_area": null, "strongest_line_efficiency_1e-9_per_cm_per_sr": null, "total_efficiency_1e-9_per_cm_per_sr": null, "lines": [{"frequency_cm-1": 55, "symmetry": "Ag", "kinetic_energy_and_motion": "O 67%, S 33%; shifts S₂O₇ groups"}, {"frequency_cm-1": 70, "symmetry": "Ag", "kinetic_energy_and_motion": "O 70%, S 30%; shifts S₂O₇ groups"}, {"frequency_cm-1": 78, "symmetry": "Ag", "kinetic_energy_and_motion": "O 84%, S 16%"}, {"frequency_cm-1": 90, "symmetry": "Ag", "kinetic_energy_and_motion": "O 84%, S 16%; turns S₂O₇ groups"}, {"frequency_cm-1": 111, "symmetry": "Ag", "kinetic_energy_and_motion": "O 74%, S 26%; shifts S₂O₇ groups"}, {"frequency_cm-1": 146, "symmetry": "Ag", "kinetic_energy_and_motion": "O 92%; bends S₂O₇ groups"}, {"frequency_cm-1": 152, "symmetry": "Ag", "kinetic_energy_and_motion": "O 89%; bends S₂O₇ groups"}, {"frequency_cm-1": 181, "symmetry": "Ag", "kinetic_energy_and_motion": "O 87%"}, {"frequency_cm-1": 260, "symmetry": "Ag", "kinetic_energy_and_motion": "O 91%; stretches Ag–O"}, {"frequency_cm-1": 307, "symmetry": "Ag", "kinetic_energy_and_motion": "O 91%; bends S₂O₇ groups"}, {"frequency_cm-1": 325, "symmetry": "Ag", "kinetic_energy_and_motion": "O 85%; bends S₂O₇ groups"}, {"frequency_cm-1": 340, "symmetry": "Ag", "kinetic_energy_and_motion": "O 86%; bends S₂O₇ groups"}, {"frequency_cm-1": 431, "symmetry": "Ag", "kinetic_energy_and_motion": "O 98%; bends S₂O₇ groups"}, {"frequency_cm-1": 497, "symmetry": "Ag", "kinetic_energy_and_motion": "O 75%, S 25%; bends S₂O₇ groups"}, {"frequency_cm-1": 503, "symmetry": "Ag", "kinetic_energy_and_motion": "O 59%, S 41%; bends S₂O₇ groups"}, {"frequency_cm-1": 535, "symmetry": "Ag", "kinetic_energy_and_motion": "O 75%, S 25%; bends S₂O₇ groups"}, {"frequency_cm-1": 547, "symmetry": "Ag", "kinetic_energy_and_motion": "O 85%, S 15%; bends S₂O₇ groups"}, {"frequency_cm-1": 582, "symmetry": "Ag", "kinetic_energy_and_motion": "O 80%, S 20%; bends S₂O₇ groups"}, {"frequency_cm-1": 624, "symmetry": "Ag", "kinetic_energy_and_motion": "O 70%, S 30%; bends S₂O₇ groups"}, {"frequency_cm-1": 715, "symmetry": "Ag", "kinetic_energy_and_motion": "O 92%; stretches S–O antisymmetrically"}, {"frequency_cm-1": 734, "symmetry": "Ag", "kinetic_energy_and_motion": "O 61%, S 39%; stretches S–O symmetrically"}, {"frequency_cm-1": 1021, "symmetry": "Ag", "kinetic_energy_and_motion": "O 95%; stretches S–O symmetrically"}, {"frequency_cm-1": 1090, "symmetry": "Ag", "kinetic_energy_and_motion": "O 82%, S 18%; stretches S–O symmetrically"}, {"frequency_cm-1": 1100, "symmetry": "Ag", "kinetic_energy_and_motion": "O 57%, S 43%; stretches S–O antisymmetrically"}, {"frequency_cm-1": 1148, "symmetry": "Ag", "kinetic_energy_and_motion": "O 56%, S 44%; stretches S–O antisymmetrically"}, {"frequency_cm-1": 1305, "symmetry": "Ag", "kinetic_energy_and_motion": "O 57%, S 43%; stretches S–O antisymmetrically"}, {"frequency_cm-1": 1335, "symmetry": "Ag", "kinetic_energy_and_motion": "O 56%, S 44%; stretches S–O antisymmetrically"}], "optical_modes_by_where_symmetry_allows_them": {"Raman": "27Ag", "infrared": "30Au"}}, "structure": {"cell": {"a": 5.218, "b": 6.884, "c": 8.715, "alpha": 90.74, "beta": 94.06, "gamma": 102.46}, "sites": [["Ag", "1a", 0, 0, 0], ["Ag", "1h", 0.5, 0.5, 0.5], ["S", "2i", 0.0433, 0.6344, 0.2548], ["S", "2i", 0.3224, 0.7462, 0.7933], ["O", "2i", 0.086, 0.2981, 0.6223], ["O", "2i", 0.1303, 0.8726, 0.8017], ["O", "2i", 0.1375, 0.779, 0.1398], ["O", "2i", 0.1796, 0.5267, 0.8507], ["O", "2i", 0.2483, 0.5256, 0.2978], ["O", "2i", 0.3626, 0.7233, 0.6301], ["O", "2i", 0.451, 0.2048, 0.1009]], "relaxed_in": "r²SCAN", "starting_structure": "a guess, made by putting other elements into another crystal's structure, and relaxing or resizing it with learned potentials"}, "ground_state": {"method": "r²SCAN", "program": "dft", "energy_above_hull_meV_per_atom": 0, "magnetic_order": "ferrimagnetic"}, "notes_on_the_results": {"notes": ["The lines' areas aren't calculated. The DFT code gives a magnet's only in a GGA, and in PBEsol without a U this one has no gap, or almost none.", "A separate calculation of its harmonic spectrum, by frozen waves, found no imaginary mode at its own wavevectors.", "The remaining notes are on the crystal's structure and ground state.", "Its opposed Ag moments are equal, as in an antiferromagnet, and it counts as ferrimagnetic only because no symmetry relates their sites.", "Without a U, the gap in r²SCAN of a compound with moments on an open d shell can be several times too narrow."]}, "run_times": {"this_property": ["r²SCAN finite-difference Γ-point phonons with their ground state, 2 runs (20 atoms, spin-polarised): 17 min (140 k-points) and 91 min (540 k-points) on 16 vCPUs.", "PBEsol single point (20 atoms, 32 k-points, spin-polarised): 21 s on 4 vCPUs (Intel Xeon).", "Together these used 29 vCPU-hours."]}}